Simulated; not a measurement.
{"fragment": "cyclo[C(CC)CHCHCHCH]", "formula": "C7H4", "covered_by": "O*, 12 in the cell, or 10.7 a nm²", "face": "Mo(110)", "about": "Part of a network of reactions for the thermal atomic layer deposition of Mo on itself. The slab was cut from the crystal at rev-vdW-DF2's lattice (a = 3.149 Å), and is 6.7 Å thick, with its lowest 50% of atoms held. In rev-vdW-DF2's tests of this slab with Cl, CO and an adatom, a finer k-mesh than the energies' moved an energy of adsorption by up to 0.03 eV (1.5%), a wider cell (where the site was the same) by 0.02 eV (0.8%), and more held layers by 0.02 eV (0.9%), where the percentages are of those energies' mean size. ", "method": "Plane-wave PAW DFT in our DFT code. rev-vdW-DF2 made the structures and vibrations, from starts that learned potentials proposed, and r²SCAN+rVV10, optB88-vdW and RPBE are single points on those structures. optB88-vdW is close kin to rev-vdW-DF2, so their agreement shows little. RPBE has no dispersion, so it binds large fragments too weakly, to the slab and to each other. A star marks what is adsorbed. Energies are electronic, with no zero-point energy unless they say so. PET-MAD ran with D3 dispersion. The slab is Mo64, with its lowest 32 atoms held, in a cell of 1.12 nm² by 25 Å, with a dipole correction. Its k-mesh is 2×2 shifted for structures and 3×3 for energies, which are extrapolated from a Gaussian smearing of 0.2 eV. Each energy had a search for lower electronic states. rev-vdW-DF2's also tested for a magnet, and the other methods have spin only where it found one. In a bond or a structure the slab's atoms are marked (s) and the layer's (l), and z is from the slab's highest atom under the layer alone. Atoms count as bonded within 1.22 times the sum of their covalent radii plus 0.1 Å, and hollows of different stacking aren't told apart. Wavenumbers are with the slab held still, so by the reduced mass the stretch of a bond to one of its atoms is too low, by up to about half where that atom is much the lighter. The layer is held still too, so the stretch of a heavy atom's bond to one of its light atoms can be several times too low. The layer's copies are spectators, and whatever the equation names is added to them. Every structure has that same count, which stay whole on the slab but are arranged anew, and its energy is taken against the layer alone, as its own search arranged it, which needn't be the lowest way. What is added can squeeze the spectators into the rest of a small cell, which can cost more than on a wide face at this coverage. Only a metal atom that is added, bare or in a complex, may bond to spectators, and not if one of its ligands is their like. Any other bond to one counts as another species, and so as another step. Whether such a layer would form, or last at a process's temperature, isn't tested here.", "the_layer_alone_in_rev-vdW-DF2": {"copies_by_their_bonds": {"O to 3 Mo": 11, "O to 4 Mo": 1}}, "known_errors": ["Against 9 binding energies of H, O and small molecules on Ru, Rh and Ir, derived from measurements, the mean absolute error was 0.33 eV (29% of the mean size) in rev-vdW-DF2, 0.49 (43%) in r²SCAN+rVV10, 0.33 (29%) in optB88-vdW and 0.29 (25%) in RPBE. In rev-vdW-DF2, all of them were too strong. RPBE's error is mostly that of NH₃ and two alkanes, which it binds too weakly or not at all. In rev-vdW-DF2, 7 differences between them of over 0.2 eV (0.61 on average) were 25% off, and 100% had the right sign. So rev-vdW-DF2 missed our pass mark (0.2 eV and 25%, with differences under 50% off and 85% right in sign). Trends between faces are barely tested. No measured case had a halogen, a precursor or a large ligand, or was on Mo or a compound.", "That check is of clean faces. Among spectators only two values were checked, water's binding among O on Ru and CO's barrier to burning among O on Rh (with 0.44 of a layer, against the measured 0.5), and the mean absolute error was 0.18 eV (20% of the mean size) in rev-vdW-DF2, 0.33 (37%) in r²SCAN+rVV10, 0.18 (21%) in optB88-vdW and 0.27 (30%) in RPBE. These are too few for a pass.", "A lower arrangement may exist. A fragment that is no step's reactant has seldom had such a start.", "Of 161 random states and tops on covered faces, a search twice as long from another seed found one lower by over 0.1 eV for 29 (18%), by 1.12 eV at most, and only a higher one for 25. It found one for 1 of the 2 that had none.", "In 14 random cases with no spin in the narrower cells, VASP's r²SCAN+rVV10 gave the saddles' heights over their two ends within 0.008 eV of this program's on average (1.0% of their mean size), and 0.04 eV at worst."], "search": "The learned potential PET-MAD relaxed 72 starts, and then 32 changes to the lowest. Some were set aside, as it bonded to a spectator (14 starts); it broke up (1 start); a spectator rose out of contact with the slab (1 start). Another learned potential relaxed the lowest again. DFT relaxed 5 of the proposed structures.", "reaction": "7 CH4(g) → cyclo[C(CC)CHCHCHCH]* + 12 H2(g)", "its_energy_eV": {"covered": {"rev-vdW-DF2": 8.16, "r²SCAN+rVV10": 9.1, "optB88-vdW": 8.37, "RPBE": 11.16, "range": "3.00 eV, 33% of their mean size (0.94 eV without RPBE)", "signs": "agree"}, "clean": {"rev-vdW-DF2": 5.76, "r²SCAN+rVV10": 6.57, "optB88-vdW": 5.94, "RPBE": 8.17}}, "rise_from_the_clean_face_eV": {"rev-vdW-DF2": 2.4, "r²SCAN+rVV10": 2.53, "optB88-vdW": 2.43, "RPBE": 2.99, "range": "0.59 eV, 23% of their mean size (0.13 eV without RPBE)", "signs": "agree"}, "in_rev-vdW-DF2": {"bonded": "C to 4 Mo; C to 2 Mo; C to 1 Mo (×4)", "bonded_on_the_clean_face": "C to 3 Mo (×2); C to 1 Mo (×3); C to 2 Mo (×2)", "bonds_to_the_slab_Å": {"C1–Mo(s)": [2.1, 2.15, 2.15, 2.35], "C2–Mo(s)": [2.09, 2.24], "C3–Mo(s)": [2.33], "C4–Mo(s)": [2.33], "C8–Mo(s)": [2.36], "C10–Mo(s)": [2.51]}, "own_bonds_Å": {"C1–C2": 1.38, "C2–C3": 1.42, "C3–C4": 1.46, "C4–C6": 1.43, "C6–C8": 1.43, "C3–C10": 1.46, "C8–C10": 1.44}, "bader_charge_e": -1.36, "bader_charges_e": {"C1": -0.75, "C2": -0.32, "C3": -0.08, "C4": -0.17, "C6": -0.13, "C8": -0.14, "C10": -0.23}, "work_function_eV": {"the_layer_alone": 5.94, "with_it": 5.4}, "wavenumbers_cm-1": "129 201 211 251 268 363 393 510 564 589 601 629 719 789 806 813 846 908 918 998 1008 1043 1166 1189 1269 1315 1351 1364 1463 3082 3112 3125 3153", "to_the_nearest_spectators_Å": ["H11–O(l) 2.11", "C8–O(l) 2.55", "C1–O(l) 2.57"], "structure_Å": "C1 0.00 0.00 0.89; C2 0.43 -1.12 1.56; C3 -0.36 -2.21 2.01; C4 0.08 -3.59 2.15; H5 1.07 -3.88 2.52; C6 -1.10 -4.39 2.28; H7 -1.11 -5.44 2.59; C8 -2.25 -3.54 2.27; H9 -3.21 -3.81 2.68; C10 -1.81 -2.19 2.06; H11 -2.38 -1.32 2.40; Mo(s) 1.19 1.47 -0.14; Mo(s) 1.89 -1.11 0.06; Mo(s) -1.54 1.07 -0.07; Mo(s) -0.84 -1.66 -0.20; Mo(s) 0.25 -4.07 -0.13; Mo(s) -2.50 -4.08 -0.01; O(l) -3.02 0.23 1.12; O(l) -4.03 -4.94 1.08; O(l) 2.49 0.58 1.15"}, "run_times": ["a search for a fragment's layers with the learned potential PET-MAD (89 atoms): 1,288 s on 16 vCPUs (AMD EPYC).", "anneals by molecular dynamics, and relaxations with a learned potential, and not DFT (76 atoms): 125 s on one shared H100.", "relaxations with a learned potential, and not DFT, 2 runs (76 to 87 atoms): 2 s each on one shared H100.", "rev-vdW-DF2 relaxation of a slab in our DFT code, 10 runs (76 to 87 atoms): 40 to 328 s each on 16 vCPUs (AMD EPYC, Intel Xeon).", "rev-vdW-DF2 single point on a slab in our DFT code, with a search for lower electronic states, 4 runs (76 to 87 atoms): 20 to 430 s each on 16 vCPUs (AMD EPYC).", "a search for a fragment's poses with the learned potential PET-MAD (75 atoms): 314 s on 16 vCPUs (AMD EPYC).", "a search for a fragment's poses among spectators with the learned potential PET-MAD (87 atoms): 426 s on 16 vCPUs (AMD EPYC).", "r²SCAN+rVV10 single point on a slab in our DFT code, with a search for lower electronic states, 2 runs (76 to 87 atoms): 150 to 244 s each on 16 vCPUs (AMD EPYC).", "optB88-vdW single point on a slab in our DFT code, with a search for lower electronic states, 2 runs (76 to 87 atoms): 68 to 70 s each on 16 vCPUs (AMD EPYC, Intel Xeon).", "RPBE single point on a slab in our DFT code, with a search for lower electronic states, 2 runs (76 to 87 atoms): 35 to 50 s each on 16 vCPUs (AMD EPYC).", "rev-vdW-DF2 force constants of an adsorbate by finite differences in our DFT code, 2 runs (87 atoms): 681 to 692 s each on 16 vCPUs (AMD EPYC)."]}